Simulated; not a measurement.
{"formula": "Rb2Sc2SnS6", "space_group": "C2/m", "property": "relaxed structure and formation energy", "method": {"name": "r²SCAN+rVV10", "program": "dft"}, "notes": ["A learned potential took the relaxation's first steps, and DFT finished it. No distortion of lower symmetry was looked for, except any that an order of spins or orbitals brings, so the crystal may be unstable against one.", "The values with spin–orbit coupling rest on a further run, with no atom moved. All the others leave it out.", "The hull is built from a list of measured and predicted phases of these elements, in the same method. Most of those were relaxed by a learned potential and then loosely by DFT, which in a few left the potential's cell as it was.", "In our tests the cohesive energies of 22 transition metals missed by 0.4 eV per atom on average, and a compound carries its elements' errors in proportion.", "A label such as S1 counts that element's sites, in the structure's order.", "Our list of phases has no other structure of this formula, so none was compared.", "The gap in r²SCAN+rVV10 is typically 20 to 30% too narrow, by our tests."], "values": {"formation_energy_eV_per_atom": -1.627, "energy_above_hull_meV_per_atom": 13, "cohesive_energy_eV_per_atom": 4.54, "band_gap_eV": 1.58, "gap_is_direct": false, "least_direct_gap_eV": 2.03, "density_g_per_cm3": 3.33, "volume_Å3_per_atom": 25.91, "magnetic_order": "none", "formation_energy_with_spin_orbit_eV_per_atom": -1.625, "band_gap_with_spin_orbit_eV": 1.55, "least_direct_gap_with_spin_orbit_eV": 2.02, "dimensions_of_bonding": 3, "is_polar": false, "nearest_neighbours_Å": {"Sn–S": 2.57, "Sc–S": 2.6, "Rb–S": 3.28}, "neighbours": {"Rb": "6 S (2 at 3.28, 2 at 3.29 and 2 at 3.30 Å)", "Sc": "6 S at 2.60 Å [ScS₆ octahedron, angles 86 to 93°]", "Sn": "6 S at 2.57 Å [SnS₆ octahedron]", "S1": "1 Sn at 2.57 Å, 2 Sc at 2.60 Å and 2 Rb at 3.29 Å", "S2": "1 Sn at 2.57 Å, 2 Sc at 2.60 Å and 2 Rb at 3.28 and 3.30 Å"}, "shortest_distances_of_other_pairs_Å": {"Rb–Rb": 3.74, "Sc–Sc": 3.75, "Sc–Sn": 3.75}, "lowest_mixture_of_other_formulas": [{"formula": "RbSc3S5", "space_group": "Pnma", "share_of_atoms": 0.545, "formation_energy_eV_per_atom": -2.165, "structure_is_by_analogy": true}, {"formula": "Rb2Sn2S5", "space_group": "C2/c", "share_of_atoms": 0.273, "formation_energy_eV_per_atom": -0.938, "structure_is_by_analogy": true}, {"formula": "Rb2SnS3", "space_group": "P-1", "share_of_atoms": 0.182, "formation_energy_eV_per_atom": -1.118, "structure_is_by_analogy": true}], "energy_above_that_mixture_meV_per_atom": 13}, "structure": {"cell": {"a": 6.499, "b": 11.272, "c": 8.089, "beta": 105.87}, "sites": [["Rb", "4g", 0, 0.1683, 0], ["Sc", "4h", 0, 0.3327, 0.5], ["Sn", "2c", 0, 0, 0.5], ["S", "4i", 0.2678, 0, 0.3182], ["S", "8j", 0.2282, 0.1646, 0.6829]], "relaxed_in": "r²SCAN+rVV10", "before_relaxation": {"source": "a calculated one from the Alexandria database", "space_group": "C2/m", "cell": {"a": 6.564, "b": 11.398, "c": 8.185, "beta": 105.75}, "sites": [["Rb", "4g", 0, 0.1675, 0], ["Sc", "4h", 0, 0.3323, 0.5], ["Sn", "2c", 0, 0, 0.5], ["S", "4i", 0.2691, 0, 0.3201], ["S", "8j", 0.228, 0.1656, 0.6813]]}}, "notes_on_the_results": {"notes": ["Through its 6 S, Sc shares edges with 3 Sc and 3 Sn. Through its 6 S, Sn shares edges with 6 Sc. That count leaves out Rb.", "The formation energy is relative to bcc Rb, hcp Sc (ferromagnetic in r²SCAN+rVV10, unlike the real metal; the moments lower that metal by about 40 meV per Sc atom), grey Sn and orthorhombic S₈.", "The relaxed crystal is itself among the listed phases, one from Alexandria.", "No moments survive from a start with parallel spins.", "The band gap is indirect, from Γ to a point near k = (0.33, 1, −0.2). The least direct gap lies at a point near k = (0.64, 0, −0.47). Here k is in the reciprocal axes of the conventional cell."], "on_the_method": {"known_error": "On compounds with a large volume per atom in our tests, it missed measured formation enthalpies by 0.06 eV per atom and volumes by 1.7% on average. Its competing phases and elements may have used any of our builds. Put on one zero, their energies agreed within 0.13 meV per atom in nine of ten, but about one magnetic run in fifty ended in another state."}}, "run_times": {"relaxation_and_ground_state": ["The learned potential PET-MAD, first guess at the structure, which DFT may not use (11 atoms): 14 s on 4 vCPUs (Intel Xeon).", "r²SCAN+rVV10 single point, 2 runs (11 atoms): 5 s (3×3×3 k-mesh) and 21 s (40 k-points, spin-polarised) on 4 vCPUs.", "r²SCAN+rVV10 single point (11 atoms, 180 k-points): 5 s on 16 vCPUs (AMD EPYC).", "r²SCAN+rVV10 relaxation (11 atoms, 40 k-points, 5 steps): 10 s on 16 vCPUs (Intel Xeon).", "r²SCAN+rVV10 single point with band energies, 3 runs (11 atoms, 40 k-points): from 5 s to 7 s (both of those: bands at 68 k-points) on 16 vCPUs, summing to 19 s.", "r²SCAN+rVV10 single point with band energies, 2 runs (11 atoms, 40 k-points, bands at 17 k-points): 6 to 7 s each on 4 vCPUs (AMD EPYC).", "r²SCAN+rVV10+SOC single point with band energies (11 atoms, 3×3×3 k-mesh, bands at 14 k-points): 5 s on 16 vCPUs (AMD EPYC).", "Together these used 14 vCPU-minutes."]}}